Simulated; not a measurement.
{"formula": "La2Ag", "space_group": "I4/mmm", "property": "magnetic moments under pressure", "method": {"name": "r²SCAN, from cells of slightly less and more volume with the shape and atoms relaxed, at 0 K", "program": "dft", "known_error": "In our tests of r²SCAN on three strongly magnetic metals, the net moment's fall with pressure was within 12% of the measured one in two of them, but three times too small in YFe₂, and in 29 crystals whose d ln m/d ln V was 1 or more, another meta-GGA found no magnetic order in half, and typically differed by a factor of two in the rest."}, "notes": ["The remaining notes are on the crystal's structure and ground state.", "r²SCAN can give a metal moments that are too large, or that the real one lacks, and can choose the wrong order."], "values": {"log_moment_slope_with_log_volume": 1.01, "hydrostatic_bulk_modulus_GPa": 37.1}, "structure": {"cell": {"a": 3.832, "c": 12.891}, "sites": [["La", "4e", 0, 0, 0.3548], ["Ag", "2a", 0, 0, 0]], "relaxed_in": "r²SCAN", "starting_structure": "a calculated one from the Alexandria database"}, "ground_state": {"method": "r²SCAN", "program": "dft", "energy_above_hull_meV_per_atom": 0, "magnetic_order": "ferromagnetic"}, "notes_on_the_results": {"notes": ["With 2% less and more volume (steps of 0.02 in ln V), and the shape and atoms relaxed, in the same magnetic order, the pressure changes by +0.75 and −0.73 GPa, which is a bulk modulus of 37.1 GPa. Each 1% of volume changes a by 0.31% and c by 0.39%.", "The integral of the spin density's size, which is 0.55 μB per atom, changes by −2.45% when squeezed and by +1.60% when stretched, so d ln m/d ln V is 1.01. The net moment changes by −0.046 and +0.031 μB per formula unit."]}, "run_times": {"this_property": ["r²SCAN relaxation in a fixed cell, 5 runs (3 atoms, 2,304 k-points, spin-polarised): from 15 s (1 step) to 33 s (3 steps) on 16 vCPUs (Intel Xeon), summing to 2.0 min."]}}